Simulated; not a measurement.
{"formula": "Rb2Ag2BaCl6", "space_group": "C2/m", "property": "Bader charges", "method": {"name": "r²SCAN+rVV10, with Bader's analysis of the density", "program": "our DFT code", "known_error": "In our tests on over 100 crystals, our DFT code's and VASP's mean charges of an element differed by 0.01 e in the median, and by about 0.3 e at most, in perchlorates, where our DFT code's match a calculation with all the electrons."}, "notes": ["A Bader charge is not an oxidation state: in a salt it's usually smaller, and in an alloy it also counts how the atoms share the space.", "Our own script averages the atoms' charges, and gives any maximum of the density on a bond between two like atoms of a non-metal or metalloid to those atoms.", "The remaining notes are on the crystal's structure and ground state.", "r²SCAN+rVV10 puts Cu's and Ag's filled d levels too high, so such a compound's gap is typically 1 to 2 eV too narrow, and can close."], "structure": {"cell": {"a": 14.013, "b": 7.548, "c": 7.481, "beta": 116.45}, "sites": [["Rb", "4i", 0.2387, 0, 0.6823], ["Ag", "4i", 0.4308, 0, 0.2953], ["Ba", "2a", 0, 0, 0], ["Cl", "4i", 0.2364, 0, 0.115], ["Cl", "8j", 0.0704, 0.2616, 0.3406]], "relaxed_in": "r²SCAN+rVV10", "starting_structure": "a calculated one from the Alexandria database"}, "values": {"mean_charges_e": {"Rb": 0.88, "Ag": 0.55, "Ba": 1.6, "Cl": -0.74}, "mean_basin_volumes_Å3": {"Rb": 30.1, "Ag": 23.9, "Ba": 27.6, "Cl": 35.4}}, "ground_state": {"method": "r²SCAN+rVV10", "program": "our DFT code", "energy_above_hull_meV_per_atom": 98, "magnetic_order": "none"}, "run_times": {"this_property": ["Our DFT code, r²SCAN+rVV10 single point with Bader charges (11 atoms, 120 k-points): 14 s on 16 vCPUs (Intel Xeon)."]}}